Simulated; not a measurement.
{"material": "amorphous In₁₂Te₈₈", "family": "selector and phase-change alloys", "design": {"base": "Te", "second": "In", "second_percent": 12, "third": null, "third_percent": 0, "fourth": null, "fourth_percent": 0}, "nominal_atomic_percent": {"In": 12.0, "Te": 88.0}, "method": "One cell of this glass, which learned potentials quenched from the melt and DFT then relaxed. One cell's values scatter about the glass's. The melts were cooled under a load, which was chosen to bring six trial glasses near their measured densities. So fast a quench leaves more disorder than a real glass has, and the composition may really crystallise or unmix. VASP then calculated the cells in r²SCAN+rVV10 at one k-point, without spin. A cell counts as relaxed if no force is over 0.15 eV/Å. A learned potential proposes how the ions follow a strain or a field, and directions in which it slides are pinned. That can leave one cell's modulus a fifth too high. The moduli are Voigt's averages, an upper bound. Neighbours are counted within 0.4 Å of the sum of their covalent radii but not across four-membered rings, and their means are over the atoms. The mean bond length averages each kind of bond's median. The formation energy is from the elements' crystals and molecules, whose runs had their own cutoff and k-meshes, with no correction. The electrons' responses are plain r²SCAN's. The spectrum is of independent electrons on a finer mesh, with the empty bands raised by HSE06's shift. Tauc's line is fitted where α is 100,000 to 400,000 per cm. The index is at 1550 nm, from that spectrum alone. The index leaves out the defects' absorption, below the Tauc gap or under 0.25 eV in r²SCAN. A nearly gapless cell's index can be a fifth from the others'.", "check_against_measurements": {"summary": "Against measurements on chalcogenide films and glasses, this method's mean error, and its root-mean-square error in a change, were: density 3% low and 4% (32 cases, and 1 with no value); Young's modulus 14% low and 20% (32 cases); index 7% high and 11% (18 cases); dielectric constant κ 4% high and 24% (8 cases, and 2 with no value); Tauc gap 22% low and 29% (27 cases). Over amorphous materials of all sorts, they were 1% high and 2% for 50 bond lengths, and 1% high and 13% for 53 coordination numbers. Between like materials the Tauc gap did no better than predicting no change. There were too few cases to judge dielectric constant κ. No formation energy or thermal conductivity was compared.", "properties": {"density": {"bar": "met", "least_change_taken_as_resolved": "10%"}, "Young's modulus": {"bar": "missed, with an error in a change of 20%, against a bar of 13% and 44% for predicting no change", "least_change_taken_as_resolved": "22%"}, "refractive index": {"bar": "missed, with an error in a change of 11%, against a bar of 3.5% and 22% for predicting no change", "least_change_taken_as_resolved": "13%"}, "mean bond length": {"bar": "missed, with an error in a change of 2.7% among films, against a bar of 2% and 22% for predicting no change", "least_change_taken_as_resolved": "4%"}, "mean coordination number": {"bar": "missed, with an error in a change of 13% (15% among films), against a bar of 10% and 69% for predicting no change", "least_change_taken_as_resolved": "17%"}}, "failed": {"Tauc gap, between like materials": "an error in a change of 29%, against a bar of 9% and 24% for predicting no change"}}, "atoms_in_the_cell": {"In": 12, "Te": 88}, "density_g_per_cm3": 5.763, "youngs_modulus_gpa": 20.371, "mean_coordination": 2.68, "mean_bond_length_angstrom": 2.863, "formation_energy_ev_per_atom": -0.012, "bulk_modulus_gpa": 18.292, "shear_modulus_gpa": 7.749, "failures": [], "structure_from_the_learned_potential": {"cubic_cell_side_angstrom": 15.209, "positions_angstrom": {"In": [[3.403, 15.006, 7.533], [13.935, 11.791, 15.088], [7.88, 0.922, 7.427], [1.571, 5.835, 0.471], [5.279, 3.3, 5.942], [1.668, 11.754, 9.031], [8.389, 10.591, 4.124], [7.3, 6.861, 2.363], [9.398, 4.502, 4.941], [5.592, 12.751, 11.133], [7.949, 5.337, 13.927], [15.154, 8.612, 12.981]], "Te": [[14.153, 6.049, 9.861], [5.757, 7.011, 14.592], [1.247, 11.394, 13.532], [7.824, 6.986, 8.64], [8.375, 13.332, 7.269], [7.676, 2.244, 4.896], [10.652, 2.029, 15.115], [11.07, 4.544, 7.287], [14.316, 3.421, 8.974], [7.919, 1.207, 11.722], [0.012, 0.224, 12.371], [9.736, 0.223, 1.809], [11.125, 15.144, 13.204], [13.437, 5.435, 5.334], [0.164, 12.535, 2.441], [8.651, 4.258, 8.891], [14.777, 5.398, 12.565], [1.655, 8.896, 9.639], [8.665, 13.425, 4.252], [14.826, 12.382, 10.944], [0.86, 8.392, 3.638], [5.83, 14.223, 4.356], [2.814, 15.126, 4.753], [6.859, 15.163, 14.803], [11.496, 11.901, 1.65], [4.299, 12.437, 8.252], [3.019, 11.223, 3.318], [1.739, 2.859, 9.763], [5.506, 6.188, 10.144], [12.614, 10.949, 4.08], [1.628, 3.163, 14.787], [10.673, 8.971, 4.379], [11.895, 11.255, 12.9], [9.337, 6.93, 11.96], [13.145, 10.973, 7.295], [9.225, 9.377, 0.11], [12.238, 14.515, 2.581], [4.571, 10.036, 11.597], [0.989, 14.959, 1.428], [12.207, 14.002, 7.062], [11.734, 8.333, 13.498], [14.819, 3.097, 2.18], [6.725, 3.765, 11.665], [4.409, 1.32, 15.183], [5.515, 4.709, 1.856], [9.691, 6.434, 0.948], [3.757, 14.828, 11.344], [3.819, 3.424, 12.99], [8.721, 10.262, 10.073], [0.582, 11.394, 6.366], [9.714, 1.399, 9.539], [14.105, 9.551, 10.508], [0.741, 15.19, 8.584], [4.866, 6.044, 6.076], [7.566, 3.176, 0.613], [1.464, 8.513, 6.461], [13.62, 7.663, 7.021], [2.877, 14.452, 13.946], [2.525, 5.223, 11.085], [10.982, 4.118, 2.658], [6.523, 10.314, 6.189], [9.257, 12.034, 13.905], [11.175, 1.442, 6.574], [2.732, 9.792, 0.247], [14.66, 14.818, 6.127], [12.758, 1.32, 11.361], [6.239, 12.518, 14.075], [12.704, 2.285, 4.123], [5.202, 1.811, 8.372], [7.95, 6.853, 5.109], [4.741, 9.215, 4.429], [8.328, 13.05, 10.299], [6.859, 9.171, 13.155], [13.849, 8.811, 0.288], [10.785, 4.571, 11.67], [12.328, 5.194, 13.97], [10.921, 7.514, 8.228], [2.989, 6.864, 2.667], [13.875, 14.951, 14.865], [2.259, 5.515, 7.069], [2.494, 7.621, 13.615], [4.655, 8.734, 9.114], [14.148, 5.748, 1.498], [9.987, 10.127, 7.539], [6.926, 9.676, 1.877], [0.919, 4.077, 4.959], [3.321, 2.552, 3.996], [4.868, 12.947, 2.136]]}}, "structure_relaxed_by_dft": {"cubic_cell_side_angstrom": 15.372, "positions_angstrom": {"In": [[3.374, 15.109, 7.51], [14.165, 12.116, 15.297], [7.787, 0.734, 7.39], [1.642, 5.816, 0.469], [5.195, 3.34, 6.077], [1.794, 11.707, 9.027], [8.409, 10.632, 4.125], [7.473, 6.859, 2.485], [9.363, 4.452, 5.072], [5.717, 12.725, 11.16], [8.007, 5.279, 14.154], [0.009, 8.78, 13.105]], "Te": [[14.278, 6.059, 9.976], [5.891, 7.069, 14.67], [1.304, 11.498, 13.745], [8.041, 6.924, 9.664], [8.569, 13.378, 7.089], [7.561, 2.232, 4.944], [10.687, 2.031, 15.305], [11.13, 4.573, 7.344], [14.45, 3.497, 9.052], [7.816, 1.077, 11.746], [0.107, 0.378, 12.64], [9.796, 0.245, 1.88], [11.183, 15.34, 13.381], [13.318, 6.057, 5.192], [0.076, 12.698, 2.562], [8.783, 4.15, 9.113], [14.764, 5.715, 12.736], [1.776, 8.915, 9.703], [8.703, 13.501, 4.179], [15.183, 12.465, 10.941], [1.038, 8.297, 3.641], [5.848, 14.443, 4.207], [2.969, 0.038, 4.684], [6.905, 0.074, 14.924], [11.621, 12.071, 1.572], [4.357, 12.576, 8.251], [3.039, 11.184, 3.413], [1.808, 2.978, 9.539], [5.299, 5.902, 10.406], [12.658, 11.172, 4.084], [1.573, 3.149, 14.944], [10.805, 9.128, 4.452], [12.196, 11.883, 13.082], [9.544, 6.795, 12.052], [13.435, 11.335, 7.195], [9.243, 9.56, 0.134], [12.291, 14.642, 2.61], [4.834, 9.945, 11.582], [0.961, 15.098, 1.512], [12.53, 14.176, 7.115], [11.898, 9.147, 13.576], [14.944, 3.377, 2.385], [6.797, 3.676, 11.918], [4.379, 1.292, 15.322], [5.703, 4.697, 2.008], [9.807, 6.569, 0.897], [3.699, 14.69, 11.396], [3.674, 3.366, 13.127], [9.802, 10.722, 10.345], [0.702, 11.655, 6.403], [9.579, 1.279, 9.544], [14.369, 9.808, 10.596], [0.749, 0.2, 8.547], [4.987, 6.113, 6.287], [7.779, 3.154, 0.73], [1.554, 8.373, 6.415], [13.969, 7.887, 7.228], [2.984, 14.513, 14.038], [2.498, 5.237, 11.224], [11.234, 4.221, 2.982], [6.542, 10.474, 6.215], [9.056, 12.245, 14.05], [11.138, 1.627, 6.586], [2.591, 9.806, 0.332], [14.813, 15.209, 6.083], [12.904, 1.206, 11.606], [6.265, 12.739, 14.174], [12.706, 2.163, 4.291], [5.209, 1.7, 8.438], [8.008, 6.866, 5.296], [4.813, 9.223, 4.509], [8.428, 13.126, 10.248], [7.093, 9.136, 13.24], [13.875, 9.004, 0.186], [10.885, 4.322, 11.683], [12.306, 5.158, 13.962], [11.319, 7.712, 8.534], [3.154, 6.696, 2.672], [14.124, 15.234, 15.108], [2.257, 5.704, 7.249], [2.54, 7.684, 13.793], [4.72, 8.505, 9.16], [14.282, 5.881, 1.288], [10.214, 10.082, 7.573], [6.904, 9.631, 1.921], [0.537, 4.4, 4.955], [3.076, 2.787, 4.226], [4.818, 12.917, 2.172]]}}, "run_times": ["melt and quench on a learned NEP in LAMMPS, and an anneal on PET-MAD-S 1.6, 6 runs (100 atoms): 695 to 1,395 s each on 4 vCPUs (AMD EPYC, Intel Xeon).", "r²SCAN+rVV10 relaxation in VASP, 6 runs (100 atoms): 881 to 3,754 s each on 16 vCPUs (AMD EPYC).", "r²SCAN response to a field in VASP, 3 runs (100 atoms): 2,942 to 8,760 s each on 16 vCPUs (AMD EPYC, Intel Xeon).", "r²SCAN+rVV10 elastic constants in VASP, 6 runs (100 atoms): 1,144 to 2,511 s each on 16 vCPUs (AMD EPYC, Intel Xeon).", "HSE06 levels in VASP, 4 runs (100 atoms): 203 to 302 s each on 16 vCPUs (AMD EPYC).", "r²SCAN optical spectrum in VASP, 4 runs (100 atoms): 739 to 1,062 s each on 16 vCPUs (AMD EPYC).", "r²SCAN+rVV10 force constants in VASP, 2 runs (100 atoms): 754 to 882 s each on 16 vCPUs (AMD EPYC).", "r²SCAN response to a field in VASP, with no result: 171 s on 16 vCPUs (AMD EPYC)."]}